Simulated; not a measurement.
{"formula": "TeSe2", "space_group": "R-3m", "property": "thermal expansion", "method": {"name": "harmonic phonons by finite displacements in r²SCAN+rVV10", "program": "Our DFT code for the forces and phonopy 4.13 for the interpolation, with our own scripts for the force constants and sums", "known_error": "In our tests of r²SCAN, 11 of 136 crystals with a measured structure had an imaginary mode, and in 7 crystals whose lowest mode was at 20i to 73i cm⁻¹, VASP's lay within 9 cm⁻¹ of it."}, "notes": ["Wavevectors q are in the reciprocal axes of the conventional cell.", "The values leave out spin–orbit coupling.", "The remaining notes are on the crystal's structure and ground state.", "The ground state's two gaps alone don't show whether spin–orbit coupling has inverted the bands.", "With spin–orbit coupling a gap in r²SCAN+rVV10 is usually too narrow, unless the bands are inverted, so it needn't be nearer the real one than the gap without."], "caution": "The crystal's structure or ground state is in some doubt; see the notes after the results.", "values": {"mean_linear_expansion_at_300_K_1e-6_per_K": null}, "structure": {"cell": {"a": 3.937, "c": 18.792}, "sites": [["Te", "3a", 0, 0, 0], ["Se", "6c", 0, 0, 0.2448]], "relaxed_in": "r²SCAN+rVV10", "starting_structure": "a calculated one from the Alexandria database"}, "ground_state": {"method": "r²SCAN+rVV10", "program": "our DFT code", "energy_above_hull_meV_per_atom": 19, "magnetic_order": "none"}, "notes_on_the_results": {"notes": ["No expansion was calculated, since the quasi-harmonic approximation needs every phonon to be real.", "There are imaginary modes at 1 of the 9 wavevectors that were calculated. The lowest calculated mode is 33i cm⁻¹ at q = (1/3, 1/3, 0). It has 66% of its kinetic energy on Se and 34% on Te. Se moves furthest. So the crystal would distort at 0 K, unless zero-point motion prevents it. Heat can make such a structure stable, which harmonic phonons can't show.", "The remaining notes are on the crystal's structure and ground state.", "The crystal lies 19 meV per atom above another structure of this formula, one from the Materials Project in space group C2, whose strongest bonds, judged by their lengths, form chains.", "In r²SCAN+rVV10, a gap as narrow as this crystal's is often half the real one, or less."]}, "run_times": {"this_property": ["Our DFT code, r²SCAN+rVV10 single point, 6 runs (3 atoms): from 13 s to 33 s (both of those: 864 k-points) on 4 vCPUs (AMD EPYC), summing to 2.7 min.", "Our DFT code, r²SCAN+rVV10 single point, 29 runs: from 14 s (6 atoms, 432 k-points) to 43 s (12 atoms, 216 k-points) on 16 vCPUs (AMD EPYC), summing to 13 min.", "phonopy, phonon spectrum and thermal properties from given force constants (3 atoms): 1 s on 4 vCPUs (AMD EPYC).", "phonopy, phonon density of states from given force constants (3 atoms): 1 s on 4 vCPUs (AMD EPYC).", "Together these used 3.7 vCPU-hours."]}}